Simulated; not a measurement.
{"property": "capture of carriers at a defect's level", "host": "wurtzite AlN", "formula": "AlN", "space_group": "P6_3mc", "defect": "Ga on a site of Al next to an interstitial N", "symbol": "Ga_Al–N_i", "level": "(+3/+2)", "method": "Every value is calculated by DFT, and not measured, in our plane-wave PAW DFT code. Each is under its method's name: the screened hybrid HSE06; DD-r²SCAN, which is r²SCAN with a share of 1/ε∞ = 0.236 of unscreened exact exchange; the middle-range hybrid HISS; or plain r²SCAN, whose gap is too narrow. The cell has 160 sites, on r²SCAN's lattice, with one mean-value k-point and smooth cutoffs centred on 480 eV (HSE06 and HISS) and 510 eV (DD-r²SCAN and r²SCAN). Each charge's start came from a search of many sites, shapes and spins in r²SCAN and HSE06, on an earlier build. HSE06 relaxed those starts. To find two states that a downhill path joins, one charge's structure is then given the other charge and relaxed. Each method relaxed both states at those spins, and followed each along the line through the minima, with closed shells kept unpolarised. Lower electronic states were searched for at both minima's structures, and not at the other points. The points take a looser SCF tolerance than the default, which moved a test's energy by under 0.2 meV. Where the carrier leaves its orbital on the defect, the difference of the two curves is extended as a straight line. Levels have Kumagai and Oba's correction (Phys. Rev. B 89, 195205), and count from that method's own band edges. The ions beyond the cell are added, as a second vibration that a point charge displaces, to the relaxation energies, Huang–Rhys factors, light, barriers and cross-sections. Cross-sections follow Alkauskas, Yan and Van de Walle (Phys. Rev. B 90, 075202), on each method's anharmonic curves. All take HSE06's electron–phonon coupling with the bands within 26 meV of the edge, uncorrected for the cell's charge, and a point charge's Sommerfeld factor at HSE06's harmonic mean mass. That analysis is by our own code. There is no spin–orbit coupling, dispersion term, vibrational entropy or narrowing of the gap by vibrations.", "lab_check": {"result": "This kind missed most of the marks that were set before it was compared with measurements. Only its levels passed. The figures are HSE06's, mostly for Si, Ge and GaN, and no gate oxide or silicon nitride was checked.", "levels": "Passed in HSE06 and DD-r²SCAN, and missed in the other two. 55 of 57 were found, and missed by 0.13 eV on average (10% of the gap), and by up to 0.67. DD-r²SCAN's missed by 0.13, HISS's by 0.18 and r²SCAN's by 0.28. Differences within a host missed by 0.14 eV, which is 90% of their mean size, though those over 0.2 eV had the right sign in 93% of pairs. The only three in oxides (Ga₂O₃ and ZnO) were all about 0.4 eV too shallow (34 to 71% of their depth). HSE06's gaps of GaN and AlN are 8% too narrow, and the other hybrids' 5 to 16% too wide. Oxides' gaps may be further off.", "relaxation_energies": "Missed. 20 were too large by 0.17 eV on average (53% of the measured mean), as an offset and not a factor, and the other hybrids' were larger still. In GaN about 0.07 eV of that comes from how the measured ones are defined. Changes within a host were good to 28%, and those over 0.1 eV had the right sign in 96% of pairs. Ten phonon energies were 37% too low, largely as they leave out the ions beyond the cell.", "light": "Missed. All 16 energies were too low, by 0.45 eV on average (17%; DD-r²SCAN's missed by 12% and HISS's by 11%) and by up to 1.3 in ZnO, though changes over 0.2 eV within a host all had the right sign. Ten widths in GaN were within 11% on average, but their order was unreliable.", "cross_sections": "Missed badly. 30 of 44 got a value. The 16 that release under three times their relaxation energy were off by a median factor of 10, and by up to 10⁵. The other 14 were off by a median factor of about 6,000, and by up to 10¹⁰ or more, nearly all too low, as were all 7 at attractive centres.", "barriers": "Missed. The cross-sections' own had a value for only 11, which missed by 0.02 eV on average, or as much as their size. Of the 16 classical barriers on the curves, 8 were under 0.1 eV, and the rest were 0.12 to 2.3 eV. So a high barrier or a small cross-section here doesn't show that the real capture is slow."}, "known_error": "A random sample, of 69 levels of 25 defects, was repeated in HSE06 in a cell about twice as large, at one k-point. In gaps over 2 eV the levels moved by 0.3% of the gap on average, the relaxation energies by 1.5% of their mean and the barriers by 5% of theirs. In narrower gaps those were 1.3%, 7% and 27%, the last mostly in a few cases. Cross-sections typically moved under twofold, but at worst by over 10⁵ (in Ge). By the later, fuller set of those repeats, about one in nine distances between the minima, and one in seven Huang–Rhys factors, moved by 10% or more. Searching 26 crossings in all coordinates changed their barriers by about 20% of their mean, and lowered 5 by over 0.1 eV. In a small cell, VASP's HSE06 repeated 172 sums of the two relaxation energies to 0.3% of their mean in the wider gaps, and to 0.5% in the narrower. In one more it ended in another electronic state, and was 55% higher. A barrier that rests on an extended curve is rough. Searching 61 defects again, with three times the random moves, found a lower state at 7 of their 183 stable charges (4%).", "definitions": "Q is the mass-weighted distance along the straight line from the higher charge's minimum (x = 0) to the lower's (x = 1). A charge's relaxation energy is its energy at the other's structure above its own minimum. Its phonon energy is from the cell's curvature along Q about that minimum, and its Huang–Rhys factor counts the phonons in its relaxation. A barrier on the curves is the least classical energy at which the two states meet, with the carrier at its band's edge. Tunnelling or a crossing off the line can make a real activation energy far lower, and a repulsive centre's field adds to it. Marcus's is (released − λ)²/4λ, for the mean relaxation energy λ, where the two are within twofold. A capture is inverted if it releases more than the final charge's relaxation energy. Light's energies are vertical ones, between the level and that band's edge. They're given where they lie in the gap and both charges keep the carrier on the defect, and don't show that it glows. A width is at half height, for a Gaussian. It takes one vibration along the line for all those in the cell, and so is narrower than they would give wherever soft and stiff ones both take part. A cross-section is for direct capture by many phonons alone, into one final structure, and is the coefficient over √(3kT/m), with the density-of-states mass. It leaves out capture through excited or hydrogen-like states, other vibrations, Auger capture and light, so a real one can be far larger. The carrier is taken to be in its band, though many oxides trap holes by themselves. A host's atom between the sites, with an empty site beside it, has sometimes just swung aside by about 1 Å, with its bonds whole. A small v is a vacancy.", "notes_with_values_in_HSE06_unless_they_name_another_method": ["Some of these results are doubtful; see the notes after them."], "band_gap_eV": {"HSE06": 5.59, "DD-r²SCAN": 6.65, "HISS": 6.62, "r²SCAN": 4.91}, "level_above_valence_band_eV": {"HSE06": 0.12, "DD-r²SCAN": 0.42, "HISS": 0.34, "r²SCAN": -0.34}, "distance_between_the_minima_u½Å": {"HSE06": 2.18, "DD-r²SCAN": 2.15, "HISS": 2.22, "r²SCAN": 2.98}, "longest_move_of_an_atom_Å": {"HSE06": 0.36, "DD-r²SCAN": 0.34, "HISS": 0.31, "r²SCAN": 0.54}, "part_of_each_relaxation_energy_from_ions_beyond_the_cell_eV": 0.2, "states": [{"charge": 3, "net_spin_μB": 0, "structure_in_HSE06": "One Ga lies 0.48 Å from a 4-fold site of Al, with 3 N at 1.85 to 1.86 Å. One N lies 0.82 Å from a 4-fold site of N, with 1 N at 1.11 Å and 1 Al at 1.94 Å. Those two atoms are 2.76 Å apart. Of the host's other atoms, these have drawn together: Al–N from 3.08 to 2.07 Å. Of the host's other atoms, these have drawn apart: Al–N from 1.90 to 3.03 Å.", "relaxation_energy_eV": {"HSE06": 1.0, "DD-r²SCAN": 1.06, "HISS": 1.21, "r²SCAN": 0.8}, "phonon_energy_meV": {"HSE06": 41, "DD-r²SCAN": 42, "HISS": 40, "r²SCAN": 55}, "Huang_Rhys_factor": {"HSE06": 21.0, "DD-r²SCAN": 23.0, "HISS": 27.0, "r²SCAN": 13.0}}, {"charge": 2, "net_spin_μB": 1, "structure_in_HSE06": "One Ga lies 0.42 Å from a 4-fold site of Al, with 3 N at 1.86 to 1.87 Å. One N lies 0.75 Å from a 4-fold site of N, with 1 N at 1.17 Å and 1 Al at 1.94 Å. Those two atoms are 2.45 Å apart. Of the host's other atoms, these have drawn together: Al–N from 3.08 to 2.27 Å. Of the host's other atoms, these have drawn apart: Al–N from 1.90 to 2.94 Å.", "relaxation_energy_eV": {"HSE06": 1.26, "DD-r²SCAN": 1.33, "HISS": 1.5, "r²SCAN": 1.02}, "phonon_energy_meV": {"HSE06": 55, "DD-r²SCAN": 57, "HISS": 60, "r²SCAN": 58}, "Huang_Rhys_factor": {"HSE06": 21.0, "DD-r²SCAN": 21.0, "HISS": 24.0, "r²SCAN": 16.0}}], "electron_capture": {"reaction": "Ga_Al–N_i(+3) + e⁻ → Ga_Al–N_i(+2)", "centre": "attractive", "energy_released_eV": {"HSE06": 5.47, "DD-r²SCAN": 6.23, "HISS": 6.28, "r²SCAN": 5.24}, "barrier_rests_on_an_extended_curve_in": "DD-r²SCAN, HISS and r²SCAN", "barrier_on_the_curves_eV": {"HSE06": "not found, as the level stops moving", "DD-r²SCAN": "over 2.5", "HISS": "over 2.5", "r²SCAN": "over 2.5"}, "Marcus's_barrier_eV": {"HSE06": "over 2.5", "DD-r²SCAN": "over 2.5", "HISS": "over 2.5", "r²SCAN": "over 2.5"}, "emitted_light_eV": {"HSE06": 4.21, "DD-r²SCAN": 4.9, "HISS": 4.78, "r²SCAN": 4.22}, "its_width_at_0_K_eV": {"HSE06": 0.51, "DD-r²SCAN": 0.53, "HISS": 0.57, "r²SCAN": 0.38}, "doubts_on_the_cross_section": "An attractive centre often captures much faster through its hydrogen-like states.", "direct_multiphonon_cross_section_at_300_K_cm²": {"DD-r²SCAN": "under 1e-24", "HISS": "under 1e-24"}, "in_HSE06": {"coupling_eV_per_u½Å": 0.11, "coupling_taken_at": "Ga_Al–N_i(+2)", "Sommerfeld_factor_at_300_K": 33.0}}, "hole_capture": {"reaction": "Ga_Al–N_i(+2) + h⁺ → Ga_Al–N_i(+3)", "centre": "repulsive", "energy_released_eV": {"HSE06": 0.12, "DD-r²SCAN": 0.42, "HISS": 0.34, "r²SCAN": -0.34}, "Marcus's_barrier_eV": {"HSE06": 0.23, "DD-r²SCAN": 0.13, "HISS": 0.19, "r²SCAN": 0.43}, "absorbed_light_that_frees_the_carrier_eV": {"HSE06": 1.38, "DD-r²SCAN": 1.75, "HISS": 1.84, "r²SCAN": 0.69}, "doubts_on_the_cross_section": "With the coupling at Ga_Al–N_i(+2) instead, HSE06 gives 1.3e-23 cm². A point charge overstates the repulsion of so heavy or weakly screened a carrier.", "direct_multiphonon_cross_section_at_300_K_cm²": {"HSE06": "under 1e-24", "DD-r²SCAN": 8e-23, "HISS": 6.2e-24}, "in_HSE06": {"coupling_eV_per_u½Å": 0.011, "coupling_taken_at": "Ga_Al–N_i(+3)", "Sommerfeld_factor_at_300_K": 4.3e-06}}, "agreement_between_methods": {"the_level_lies": {"in the gap's lower half": "HSE06, DD-r²SCAN and HISS", "outside the gap": "r²SCAN"}, "the_lower_barrier_on_the_curves_is": {"the hole's": "DD-r²SCAN, HISS and r²SCAN"}, "the_electron's_capture_is": {"inverted": "HSE06, DD-r²SCAN, HISS and r²SCAN"}, "the_hole's_capture_is": {"not inverted": "HSE06, DD-r²SCAN, HISS and r²SCAN"}, "range_of_λ_among_the_hybrids_as_percent_of_its_mean": 18}, "atoms_in_HSE06": {"orbital_that_takes_the_carrier": "By Löwdin's projections at x = 0.5 and one k-point, which can make like atoms differ, it has 45% on N1 (mostly p), 27% on N2 (mostly p) and 5% on N6 (mostly p), and 3% on the half of the atoms that is furthest from the defect.", "bonds_and_near_distances_that_change_most_Å_from_+3_to_+2": ["Al3–N2 2.189 → 1.958", "Al1–N7 2.071 → 2.268", "Al2–N2 2.188 → 2.008", "Al1–Al4 2.592 → 2.681", "Al6–Al1 2.580 → 2.660", "Al5–Al1 2.595 → 2.670"], "columns": "atom | place at x = 0, in Å from the defect's middle | move to x = 1, in Å | moments at x = 0 and 1, in μB | Bader charges likewise", "nearest_atoms": ["N1 | 0.98 -0.57 -0.79 | -0.06 0.32 0.15 | 0.00 0.49 | -0.15 -0.40", "Ga1 | -0.98 0.57 0.79 | 0.05 -0.02 -0.04 | 0.00 0.01 | 1.61 1.63", "N2 | 1.20 -0.70 0.28 | 0.09 -0.07 0.05 | 0.00 0.26 | -0.34 -0.71", "N3 | -0.59 2.19 -0.01 | -0.01 0.01 0.00 | 0.00 0.01 | -2.21 -2.20", "N4 | -2.18 -0.58 -0.01 | 0.00 0.00 0.00 | 0.00 0.00 | -2.21 -2.21", "N5 | -0.58 0.34 2.60 | 0.01 0.00 -0.01 | 0.00 0.00 | -2.20 -2.21", "Al1 | 0.93 -0.54 -2.73 | -0.03 0.00 0.16 | 0.00 0.03 | 2.51 2.50", "N6 | 0.96 -2.39 -2.54 | 0.00 0.01 0.01 | 0.00 0.02 | -2.38 -2.46", "Al2 | 2.90 0.56 0.82 | -0.12 -0.08 -0.02 | 0.00 0.03 | 2.46 2.48", "Al3 | 0.97 -2.81 0.82 | 0.02 0.15 -0.06 | 0.00 0.04 | 2.46 2.48", "N7 | 0.95 -0.55 -4.80 | -0.01 0.00 -0.03 | 0.00 0.00 | -2.52 -2.50", "Al4 | 2.62 0.40 -4.47 | -0.03 -0.02 0.02 | 0.00 0.00 | 2.48 2.48", "Al5 | 0.96 -2.47 -4.47 | 0.00 0.03 0.03 | 0.00 0.00 | 2.48 2.48", "Al6 | -0.71 0.41 -4.48 | 0.02 -0.02 0.00 | 0.00 0.00 | 2.48 2.49"]}, "curves_in_HSE06": {"columns": "x | Q in u½Å | the cell's energy in eV above its own minimum, of Ga_Al–N_i(+3) | of Ga_Al–N_i(+2). Brackets mark a point that the curve leaves out, as one charge's electrons are changing their state there or before it, and a dash one that wasn't obtained.", "points": ["-1.22 | -2.65 | 2.615 | –", "-0.95 | -2.07 | 1.432 | –", "-0.68 | -1.49 | 0.650 | (2.312)", "-0.41 | -0.90 | 0.204 | 1.743", "0.00 | 0.00 | 0.000 | 1.064", "0.25 | 0.54 | 0.053 | 0.693", "0.50 | 1.09 | 0.201 | 0.355", "0.75 | 1.63 | 0.446 | 0.100", "1.00 | 2.18 | 0.804 | 0.000", "1.30 | 2.84 | 1.411 | 0.174", "1.56 | 3.40 | (2.079) | 0.606", "1.85 | 4.03 | (2.991) | 1.388", "2.16 | 4.72 | (4.200) | 2.577"]}, "host_crystal": {"primitive_cell_Å": ["3.1071 0.0000 0.0000", "-1.5536 2.6908 0.0000", "0.0000 0.0000 4.9789"], "supercell_matrix": [[-4, 0, 0], [1, -2, 2], [2, 5, 0]], "nearest_image_Å": 12.4, "means_over_directions_in_r²SCAN": {"optical_permittivity": 4.24, "static_permittivity": 8.23, "mean_longitudinal_optical_phonon_meV": 113}, "masses_of_one_band_and_valley_in_HSE06": {"electron": {"density_of_states": 0.3, "harmonic_mean": 0.3}, "hole": {"density_of_states": 1.6, "harmonic_mean": 0.64}}}, "notes_on_the_results": {"notes_with_values_in_HSE06_unless_they_name_another_method": ["This Ga_Al–N_i(+3) lies 0.09 eV above the lowest that was found at that charge, and so is metastable. The level between the two charges' lowest states is at 0.21 eV from the valence band's edge.", "In HSE06 the level stops moving along the line before it reaches the conduction band. An excited state, which an extended curve may follow, or other motions could still take it there, so this doesn't show that electrons are captured slowly.", "In r²SCAN an atom ended over 0.25 Å from its start, so the values are for another structure than HSE06's.", "In r²SCAN the level lies outside the gap, so one of the two charges would give up its carrier to a band."]}, "run_times": ["HSE06 relaxation and search for lower electronic states in our DFT code, 4 runs (161 atoms): 16 to 38 s each on one H100.", "HSE06 in our DFT code: both charges' relaxations, the points of both curves, and the searches for lower electronic states (161 atoms): 144 s on one H100.", "HSE06 relaxation of the perfect supercell, and band edges in the primitive cell, in our DFT code (160 atoms): 16 s on one H200.", "HSE06 electron–phonon couplings with the band edges in our DFT code (161 atoms): 92 s on one H100.", "DD-r²SCAN in our DFT code: both charges' relaxations, the points of both curves, and the searches for lower electronic states (161 atoms): 156 s on one H100.", "DD-r²SCAN relaxation of the perfect supercell, and band edges in the primitive cell, in our DFT code (160 atoms): 17 s on one H200.", "HISS in our DFT code: both charges' relaxations, the points of both curves, and the searches for lower electronic states (161 atoms): 195 s on one H100.", "HISS relaxation of the perfect supercell, and band edges in the primitive cell, in our DFT code (160 atoms): 34 s on one H200.", "r²SCAN in our DFT code: both charges' relaxations, the points of both curves, and the searches for lower electronic states (161 atoms): 592 s on 32 vCPUs (AMD EPYC 9755).", "r²SCAN relaxation of the perfect supercell, and band edges in the primitive cell, in our DFT code (160 atoms): 12 s on one H200."]}